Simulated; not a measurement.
{"formula": "BaAg2SnTe3S", "space_group": "P1", "property": "refractive index and optical absorption", "method": {"name": "r²SCAN+rVV10 by independent particles, moved to HSE06's gap, without excitons, local fields, phonons or spin–orbit coupling", "program": "dft", "known_error": "In our tests on 54 crystals with direct gaps over 1.2 eV, it missed the refractive index measured below the gap by 3% on average, while Abbe numbers were about a quarter too high, and absorption near the edge was often only half the measured."}, "notes": ["The onsets share the error of HSE06's gap. In our tests on 80 compounds of Cu or Ag, HSE06 missed the measured gap by 0.35 eV on average, and was usually too narrow.", "Coordinates of k are in the reciprocal axes of the conventional cell.", "The remaining notes are on the crystal's structure and ground state.", "r²SCAN+rVV10 puts Cu's and Ag's filled d levels too high, so such a compound's gap is typically 0.6 to 1.1 eV too narrow, and can close."], "caution": "Some of these results are doubtful; see the notes after them.", "structure": {"cell": {"a": 6.912, "b": 6.779, "c": 6.979, "alpha": 109.98, "beta": 116.33, "gamma": 101.41}, "sites": [["Ag", "1a", 0, 0, 0], ["Ag", "1a", 0.3973, 0.4236, 0.1757], ["Ba", "1a", 0.1576, 0.7306, 0.502], ["Sn", "1a", 0.7132, 0.1859, 0.5116], ["Te", "1a", 0.0961, 0.5794, 0.9205], ["Te", "1a", 0.3243, 0.2535, 0.4969], ["Te", "1a", 0.6582, 0.1785, 0.0923], ["S", "1a", 0.7365, 0.8468, 0.5468]], "relaxed_in": "r²SCAN+rVV10", "starting_structure": "a calculated one from the Open Quantum Materials Database"}, "values": {"refractive_index_at_long_wavelengths": 2.9, "electronic_permittivity": 8.41, "refractive_index_at_589_nm": 3.33, "refractive_index_at_589_nm_by_polarisation": {"at 37° from c": 3.05, "at 53° from c": 3.29, "at 36° from a": 3.62}, "birefringence_at_long_wavelengths": 0.266, "birefringence_at_589_nm": 0.569, "abbe_number": null, "onset_of_direct_absorption_at_1_per_μm_eV": 1.48, "onset_above_band_gap_eV": 0.71, "onset_of_direct_absorption_at_10_per_μm_eV": 2.01, "direct_absorption_at_589_nm_per_μm": 12, "efficiency_of_an_ideal_solar_cell_0.5_μm_thick_by_direct_absorption_percent": 17.7}, "ground_state": {"method": "r²SCAN+rVV10", "program": "dft", "energy_above_hull_meV_per_atom": 55, "magnetic_order": "none"}, "notes_on_the_results": {"notes": ["Every transition is moved up by 0.44 eV, which makes the least direct gap 0.78 eV, as in HSE06. That is also its band gap.", "The transition across r²SCAN+rVV10's least direct gap, at the zone-boundary point k = (0.5, 0.5, −0.5), is weak: its Kane energy 2|p|²/m is 0.17 eV, as a mean over polarisations. The first transition at that point whose mean Kane energy is 1 eV or more lies 1.91 eV higher.", "Direct absorption that is under 1 per μm, but can still matter in a thick piece, begins at the least direct gap of 0.78 eV.", "Some polarisation reaches 1 per μm at 0.81 eV, and at 1.63 eV all of them do, a spread of 0.82 eV. The first polarisation lies at 18° from c and the last at 35° from b, 79° apart. In between, the strongest absorption falls back to 1.1 per μm, at 1.19 eV.", "Up to 8 eV, the mean ε₂, smoothed, has a peak of 10 at 4.5 eV.", "Light of 589 nm lies above the direct gap, so the index there is the real part of a complex one, which we haven't tested and which can change fast with the wavelength. The mean index rises by 0.0479 from 656 to 486 nm, for an Abbe number of 48.6, which doesn't count, since the crystal absorbs at or near those wavelengths.", "Sunlight (AM1.5G) offers 56.0 mA/cm² above the band gap of 0.78 eV, of which a film 500 nm thick on a mirror, with no reflection at its front, absorbs 39.5. With only the radiative loss of a perfect absorber with that gap, a film's efficiency would be 17.7%. That is as uncertain as the absorption near the edge.", "The shift exceeds the gap that it corrects, so the strength of the absorption near the edge is uncertain. If p, d or f levels of Te form a band edge, spin–orbit coupling mixes them, which can brighten a weak or forbidden transition, though not one that parity forbids, and can shrink the spread between polarisations.", "The remaining notes are on the crystal's structure and ground state.", "The crystal's relaxation moved far from the starting structure."]}, "run_times": {"this_property": ["HSE06 single point with band energies (8 atoms, 4×4×4 k-mesh, bands at 2 k-points): 1.7 min on 16 vCPUs (AMD EPYC).", "HSE06 single point (8 atoms, 4×4×4 k-mesh): 3.7 min on 16 vCPUs (AMD EPYC).", "r²SCAN+rVV10 single point with independent-particle optics, 2 runs (8 atoms, 150 k-points): 32 s (1 k-point for the optics, 17 empty bands) and 4.5 min (49 empty bands) on 16 vCPUs (AMD EPYC).", "Together these used 2.8 vCPU-hours."]}}